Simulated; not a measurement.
{"material": "amorphous Ta₂O₅ on Ge₇Sn", "family": "amorphous insulators on silicon, germanium and other cubic channels", "design": {"channel": "Ge7Sn", "host": "Ta", "guest": null, "share": 0.5, "nitrogen": 0}, "what": "band alignment of amorphous Ta₂O₅ and Ge₇Sn(001), as the mean of 10 stacks", "method": "A stack is periodic, with two abrupt interfaces on Ge₇Sn(001), and has no native oxide, interlayer, hydrogen or fixed charge. The insulator has just enough extra anions to take the electrons of the faces' cut bonds. The channel is an unstrained, ordered cell of eight atoms, and not a random alloy. The insulator was melted and quenched between the faces by the learned potential PET-MAD, with every mass set to 25 u, under restraints that keep the channel whole, its back bonds free of anions, the anions apart and the film unpolarised. Then r²SCAN relaxed it for up to about eight steps at one k-point, with the channel's inner planes held, and lined up the two sides by the potentials at their atoms. The insulator's edges are medians over 6 cells of the glass alone, which PET-MAD quenched and r²SCAN relaxed. They are from PBE0 with 1/ε∞ of exact exchange, in one snapshot of PET-MAD's zero-point and 300 K vibrations. The channel's edges are HSE06's at r²SCAN's lattice, with the valence edge raised as spin–orbit coupling raises r²SCAN's. The code is our DFT code, but for the channel's lattice and spin–orbit shift and the glass's ε∞, which are VASP's. The optical permittivity is from r²SCAN in VASP.", "check_against_measurements": {"summary": "This method failed its check, against internal photoemission from one group on 12 channels and photoemission from seven groups on silicon. Between channels, a change in the insulator's conduction edge over the channel's valence edge was 0.68 eV off (root mean square), where 0.5 was allowed and predicting no change gives 0.70. A change of insulator was 0.69 eV off for electrons, against 0.64, and 0.87 for holes, against 0.92. Without silica, both were about twice as far off as predicting no change. Against internal photoemission, the conduction edges of insulators other than silica lay 0.5 eV too low on silicon, on average, and 0.5 eV too high on germanium. Barriers for holes were 0.7 eV too high on average, and Al₂O₃'s and HfO₂'s on silicon 0.9 to 2.3 eV too high. Nine of the alloy channels weren't compared, SiGe among them. The channel's gap, which the barrier for electrons subtracts, is unchecked, as are the density, the permittivity and the bonds.", "properties": {}}, "caveats": ["The potential feels no long-range field, and it sets where the ions near the interface end up, and so the interface's dipole. Melting eight pairs again in r²SCAN moved their mean barriers by up to 0.7 eV, and the standard errors leave that out.", "A stack has a gap if r²SCAN gives it over 0.3 eV at its one k-point. The others are averaged in, and the mean is unsound if they are the majority.", "By our own rule, a cell is partly crystallised if its cations' strongest Bragg peak is over half a perfect crystal's. Glassy ones have 0.15 to 0.4 of it, and some lie between.", "The hybrid's gaps of these glasses can miss those of real films by about 2 eV either way. Silica's is 9.9 eV against a measured 8.9 (Afanas'ev and Stesmans, 2000)."], "caution": "Some of these results are doubtful; see the notes after them.", "percent_of_stacks_with_a_gap": 80.0, "channel_gap_ev": 0.019, "values": {"electron_barrier_ev": 1.907, "hole_barrier_ev": 3.753, "insulator_gap_ev": 5.679, "density_g_cm3": 6.855, "optical_permittivity": 3.909}, "standard_errors_of_sampling": {"electron_barrier_ev": 0.102, "hole_barrier_ev": 0.108, "insulator_gap_ev": 0.109, "density_g_cm3": 0.17, "optical_permittivity": 0.118}, "standard_deviation_between_stacks_ev": 0.278, "with_the_glass_edges_from": {"r2scan": {"electron_barrier_ev": 1.186, "hole_barrier_ev": 2.808}, "hse06": {"electron_barrier_ev": 1.564, "hole_barrier_ev": 3.484}, "dielectric_dependent_pbe0_at_rest": {"electron_barrier_ev": 1.949, "hole_barrier_ev": 3.912}}, "partly_crystallised_but_counted_with_the_rest": {"stacks": "0 of 10", "cells_of_the_glass": "0 of 6"}, "definitions": "The barrier for holes is the channel's valence edge less the insulator's, and that for electrons is the insulator's conduction edge less the channel's. By our own rule, the glass's valence edge passes over one filled level for every 20 anions, which in oxides usually puts it 0.2 to 0.7 eV under the highest, and with nitrogen can put it further. Its conduction edge passes over up to as many empty levels that are spread over fewer than ten atoms.", "notes_on_the_results": {"caveats": ["The channel has next to no gap in this calculation, and any that the real one has would lower the barrier for electrons."]}, "run_times": ["r²SCAN and HSE06 on the channel's crystal in our DFT code (8 atoms): 55 s on 16 vCPUs (Intel Xeon).", "melt, quench and vibrations of the glass with PET-MAD, 6 runs (98 atoms): 900 to 1,981 s each on 4 vCPUs (AMD EPYC, Intel Xeon).", "r²SCAN relaxation of the glass in our DFT code, 6 runs (98 atoms): 135 to 507 s each on 16 vCPUs (AMD EPYC, Intel Xeon).", "levels of the glass in our DFT code, once with HSE06 and twice with dielectric-dependent PBE0, 6 runs (98 atoms): 205 to 414 s each on 16 vCPUs (AMD EPYC).", "melt and quench of the insulator on the channel with PET-MAD, 10 runs (230 atoms): 787 to 1,562 s each on 16 vCPUs (AMD EPYC, Intel Xeon).", "r²SCAN relaxation of the stack in our DFT code, 10 runs (230 atoms): 326 to 1,009 s each on 16 vCPUs (AMD EPYC, Intel Xeon)."]}